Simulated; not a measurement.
{"subject": "Diffusion of one Cr adatom at a B step (with a triangular microfacet) of Hf(0001)", "series": ["Adatoms at a B step (with a triangular microfacet) of Hf(0001), in which the adatom changes", "Cr adatoms at a B step (with a triangular microfacet) of metals' close-packed faces, in which the substrate's metal changes"], "substrate": "The cell has Hf₁₀₈ and one adatom, in 9.48 × 22.45 Å at 90°, and is 26.1 Å high. It was cut from the hcp crystal (a = 3.160 Å in PBEsol, and r²SCAN+rVV10's c/a of 1.577), with close-packed rows along x, and its lowest 54 atoms are held. The slab is the vicinal (1 0 -1 8) face, whose straight steps have no kinks and lie only four or five rows apart. The clean slab was relaxed in each semilocal method, also from one random shake, which found nothing lower by over 0.02 eV. No other reconstruction was tried, whatever the real face does.", "method": {"PBEsol": "Plane-wave PAW in the DFT code, with a cutoff of 420 eV (the middle of a smooth one), 4 × 2 k-points shifted off Γ, Gaussian smearing of 0.15 eV extrapolated to zero, and a dipole correction. Spin is collinear, with a free moment. Each site and saddle is converged to 0.03 eV/Å on DFT's own forces, and each saddle's DFT curvature along its path is negative or nearly zero, unless a doubt says otherwise. Forces had an SCF tolerance of 1e-6 eV an atom, which is looser than the default. Each energy had the default, and the program's search for lower electronic states. In a magnetic slab that search keeps the order of the slab's moments.", "r²SCAN+rVV10": "Converged in the same way at its own lattice constant (+0.8%), with a cutoff of 510 eV. PBEsol's points didn't give its barriers, so it had a search of its own, from those paths.", "RPBE": "Converged in the same way at its own lattice constant (+2.3%), with a cutoff of 420 eV. PBEsol's points didn't give its barriers, so it had a search of its own, from those paths.", "search": "The learned potential PET-OMat-S v1.0.0, corrected to this case's 154 PBEsol points, proposed the structures. From 23 unlike places it found 11 sites and traced 7 paths between sites, and 3 exchanges with one surface atom, of which DFT followed the lowest if it came within about 0.6 eV of the hops. Every energy here is DFT's, but which sites a saddle joins, and the stability of each point in other directions, rest on that corrected potential.", "left_out": "The energies have no zero-point or thermal part, and no spin–orbit coupling. The cell is neutral, and the surface has no defects but those named."}, "known_errors": ["Against 5 measured barriers along steps, r²SCAN+rVV10's median error is 35% (0.27 eV), and against 10 measured Ehrlich–Schwoebel barriers it is 0.15 eV (120% of their mean size), with 0.68 eV the worst. PBEsol's are 39% and 136%, and RPBE's 30% and 98%. Always guessing the median measured value would err by 18% and 0.05 eV (44%), so both miss our marks. It was noticed afterwards that one measured descent probably counts from a trap at the step's brink. Counted so, r²SCAN+rVV10's median error falls to 0.10 eV (85%), which still misses. Real steps have kinks, at which descent can be easier. On flat faces, mostly of metals, r²SCAN+rVV10's barriers have a median error of 26% against 87 measurements, which misses our mark of 20%.", "Against 26 measured adsorption energies of metal atoms, nearly all on metals, r²SCAN+rVV10's median error is 26% (0.53 eV; always guessing the measured median gives 15%), and it binds too strongly in 21. That misses our mark of 10%.", "A harder search from other starts, begun on another potential, was made for 7 random cases of this sort (1 slower one had not ended, and may do worse). It changed none of 27 barriers by over 0.03 eV, and 1 more had a value in only one of the searches. Rearranged structures are only met by chance, and it met one over 0.1 eV below the usual search's lowest in none of those cases.", "In 4 random cases at steps, one more layer with a finer k-mesh and more vacuum changed barriers by a mean of 0.02 eV (4% of their mean size) and at most 0.05 eV, and adsorption energies by a mean of 0.01 eV (1% or less of their mean size) and at most 0.01 eV. It changed one case's Ehrlich–Schwoebel barriers by more, from +0.09 to -0.06 eV by a hop, and from -0.07 to -0.16 by exchange. Wider terraces weren't tried. "], "meanings": "An adsorption energy is from the clean slab and the free atom, and is negative where the atom binds. The terrace's hop runs along the step, between the first and second rows behind the edge's own. A barrier for descending counts from the lowest site at the brink, or from the terrace's if the brink has none. An Ehrlich–Schwoebel barrier is the descent's saddle less that of the terrace's hop. In an exchange the adatom takes the place of an atom of the edge, and pushes it out to the step's foot. Exchange on the terrace and along the foot isn't covered, though on some (100) faces it is the terrace's easier move.", "doubts": ["Some of these results are doubtful; see the notes after them."], "energies_eV": {"barrier for hopping on the terrace": {"PBEsol": 0.053, "r²SCAN+rVV10": 0.03, "RPBE": 0.066}, "barrier for hopping along the step's foot": {"PBEsol": 0.126, "r²SCAN+rVV10": 0.25, "RPBE": 0.206}, "barrier for descending by a hop": {"PBEsol": 1.077, "r²SCAN+rVV10": 1.142, "RPBE": 0.975}, "Ehrlich–Schwoebel barrier, by a hop": {"PBEsol": 1.089, "r²SCAN+rVV10": 1.179, "RPBE": 0.977}, "barrier for descending by exchange": {"PBEsol": 0.47, "r²SCAN+rVV10": 0.712, "RPBE": 0.664}, "Ehrlich–Schwoebel barrier, by exchange": {"PBEsol": 0.482, "r²SCAN+rVV10": 0.75, "RPBE": 0.666}, "energy at the step's foot, from the terrace": {"PBEsol": -0.674, "r²SCAN+rVV10": -0.481, "RPBE": -0.467}, "adsorption energy at the step's foot": {"PBEsol": -3.767, "r²SCAN+rVV10": -3.445, "RPBE": -3.067}}, "agreement_between_methods": ["The barrier for hopping along the step's foot spans 0.124 eV among these 3 methods, or 64% of their mean size.", "The adsorption energy at the step's foot spans 0.700 eV among these 3 methods, or 20% of their mean size.", "Of descent by a hop and descent by exchange, descent by exchange is lower in PBEsol, r²SCAN+rVV10 and RPBE.", "They agree on the sign of each energy that more than one of them gives."], "rates_per_second": {"about": "At 25, 100, 250 and 400 °C, for crossing one copy of that saddle from the site that its barrier counts from, by transition-state theory with no tunnelling or recrossing. Every method takes PBEsol's prefactors, which treat the adatom alone, on a held slab, as a quantum harmonic oscillator. The prefactors haven't been checked against measurements, and an error of 0.1 eV in a barrier changes a rate 49-fold at 25 °C and 5.6-fold at 400 °C.", "hopping on the terrace": {"prefactor": "1.8e12, 1.8e12, 1.8e12, 1.8e12 (from vibrations of 2.3, 2.5 and 4.8 THz at the site, and 3.2 and 4.7 THz across the saddle)", "note": "The barrier is under 3 kT from 25 °C in PBEsol, r²SCAN+rVV10 and RPBE. The motion is then no longer by separate hops, and the rate is only a scale.", "PBEsol": "2.3e11, 3.5e11, 5.6e11, 7.3e11", "r²SCAN+rVV10": "5.7e11, 7.2e11, 9.4e11, 1.1e12", "RPBE": "1.4e11, 2.3e11, 4.2e11, 5.9e11", "fastest_over_slowest": "4.1, 3.1, 2.2, 1.9"}, "hopping along the step's foot": {"prefactor": "2.4e12, 2.4e12, 2.4e12, 2.4e12 (from vibrations of 2.9, 3.9 and 4.6 THz at the site, and 4.5 and 5.0 THz across the saddle)", "note": "The barrier is under 3 kT from 250 °C in PBEsol. The motion is then no longer by separate hops, and the rate is only a scale.", "PBEsol": "1.7e10, 4.7e10, 1.4e11, 2.7e11", "r²SCAN+rVV10": "1.4e8, 9.9e8, 9.2e9, 3.2e10", "RPBE": "7.7e8, 3.9e9, 2.4e10, 6.7e10", "fastest_over_slowest": "1.2e2, 47, 16, 8.5"}, "descending by a hop": {"prefactor": "2.6e12, 2.6e12, 2.6e12, 2.5e12 (from vibrations of 2.3, 2.4 and 4.8 THz at the site, and 2.9 and 3.6 THz across the saddle)", "PBEsol": "1.6e-6, 7.3e-3, 1.1e2, 2.2e4", "r²SCAN+rVV10": "1.3e-7, 9.7e-4, 2.5e1, 7.2e3", "RPBE": "8.5e-5, 1.7e-1, 1.0e3, 1.3e5", "fastest_over_slowest": "6.7e2, 1.8e2, 41, 18"}, "descending by exchange": {"prefactor": "1.8e12, 1.8e12, 1.8e12, 1.8e12 (assumed to be that for hopping on the terrace, so these rates may be tenfold off or more)", "PBEsol": "2.1e4, 8.2e5, 5.4e7, 5.5e8", "r²SCAN+rVV10": "1.7e0, 4.4e2, 2.5e5, 8.5e6", "RPBE": "1.1e1, 2.0e3, 7.3e5, 2.0e7", "fastest_over_slowest": "1.2e4, 1.9e3, 2.1e2, 65"}}, "sites_and_saddles_in_PBEsol": {"terrace site": {"nearest_neighbours_A": "1 Hf at 2.74, 1 Hf at 2.75, 1 Hf at 2.77", "distance_beyond_the_edge's_row_A": -4.43, "height_over_the_edge's_row_A": 2.13, "most_displaced_atom_of_the_slab": "Hf, by 0.09 Å", "adatom's_Hirshfeld_moment_muB": 3.88, "cell's_moment_muB": 3.18, "change_in_the_work_function_eV": -0.13, "atoms_around_the_adatom_A": "Cr 0.00 0.00 0.00; Hf 1.50 -0.50 -2.23; Hf -0.06 2.21 -1.65; Hf -1.61 -0.50 -2.20; Hf 3.09 2.19 -1.55; Hf -3.22 2.20 -1.55; Hf -0.06 -3.24 -2.71"}, "saddle on the terrace": {"energy_over_the_terrace_site_eV": 0.053, "nearest_neighbours_A": "1 Hf at 2.65, 1 Hf at 2.66", "distance_beyond_the_edge's_row_A": -3.99, "height_over_the_edge's_row_A": 2.09, "most_displaced_atom_of_the_slab": "Hf, by 0.16 Å", "adatom's_Hirshfeld_moment_muB": 3.83, "cell's_moment_muB": 3.1, "change_in_the_work_function_eV": -0.14, "adatom's_rough_share_of_the_motion_along_the_path": 0.97, "atoms_around_the_adatom_A": "Cr 0.00 0.00 0.00; Hf 0.76 -0.95 -2.35; Hf -0.86 1.81 -1.75; Hf 2.25 1.70 -1.59; Hf -2.30 -0.93 -2.15; Hf -0.85 0.42 -4.42; Hf 0.75 4.33 -1.14"}, "site at the brink": {"energy_over_the_terrace_site_eV": 0.065, "nearest_neighbours_A": "2 Hf at 2.75, 1 Hf at 2.76", "distance_beyond_the_edge's_row_A": -1.76, "height_over_the_edge's_row_A": 2.12, "most_displaced_atom_of_the_slab": "Hf, by 0.06 Å", "adatom's_Hirshfeld_moment_muB": 3.96, "cell's_moment_muB": 3.74, "change_in_the_work_function_eV": -0.11, "atoms_around_the_adatom_A": "Cr 0.00 0.00 0.00; Hf 1.56 -0.38 -2.23; Hf -1.57 -0.38 -2.23; Hf 0.00 2.20 -1.68; Hf 0.00 -3.13 -2.72; Hf 3.16 2.18 -1.63; Hf -3.16 2.18 -1.63"}, "saddle of the descent by a hop": {"energy_over_the_terrace_site_eV": 1.142, "nearest_neighbours_A": "2 Hf at 2.75", "distance_beyond_the_edge's_row_A": 1.29, "height_over_the_edge's_row_A": 1.81, "most_displaced_atom_of_the_slab": "Hf, by 0.05 Å", "adatom's_Hirshfeld_moment_muB": 4.4, "cell's_moment_muB": 4.32, "change_in_the_work_function_eV": -0.06, "adatom's_rough_share_of_the_motion_along_the_path": 0.95, "atoms_around_the_adatom_A": "Cr 0.00 0.00 0.00; Hf -1.59 -0.84 -2.08; Hf 1.59 -0.83 -2.08; Hf 0.00 0.54 -4.18; Hf 0.00 -3.46 -2.52; Hf -1.58 3.16 -3.49; Hf 1.58 3.16 -3.49"}, "saddle of the descent by exchange": {"energy_over_the_terrace_site_eV": 0.535, "nearest_neighbours_A": "1 Hf at 2.54, 1 Hf at 2.70, 1 Hf at 2.72", "distance_beyond_the_edge's_row_A": -1.07, "height_over_the_edge's_row_A": 1.36, "most_displaced_atom_of_the_slab": "Hf, by 0.95 Å, with its neighbours 1 Cr at 2.54, 1 Hf at 2.82, 1 Hf at 2.83, 2 Hf at 2.98, 1 Hf at 3.16 Å", "adatom's_Hirshfeld_moment_muB": 3.24, "cell's_moment_muB": 3.21, "change_in_the_work_function_eV": -0.02, "adatom's_rough_share_of_the_motion_along_the_path": 0.46, "atoms_around_the_adatom_A": "Cr 0.00 0.00 0.00; Hf -0.04 2.30 -1.06; Hf 1.64 -1.46 -1.58; Hf -1.68 -1.44 -1.58; Hf 2.74 1.24 -1.09; Hf -2.83 1.25 -1.08; Hf -0.02 0.18 -3.40"}, "site at the step's foot": {"energy_over_the_terrace_site_eV": -0.674, "nearest_neighbours_A": "1 Hf at 2.58, 4 Hf at 2.86", "distance_beyond_the_edge's_row_A": 2.38, "height_over_the_edge's_row_A": -0.3, "most_displaced_atom_of_the_slab": "Hf, by 0.08 Å", "adatom's_Hirshfeld_moment_muB": 3.25, "cell's_moment_muB": 2.76, "change_in_the_work_function_eV": 0.04, "atoms_around_the_adatom_A": "Cr 0.00 0.00 0.00; Hf 0.00 -1.02 -2.37; Hf 1.55 1.67 -1.73; Hf -1.55 1.67 -1.72; Hf 1.53 -2.41 -0.19; Hf -1.53 -2.41 -0.19; Hf 3.18 -1.01 -2.28; Hf -3.18 -1.01 -2.28"}, "saddle along the step's foot": {"energy_over_the_terrace_site_eV": -0.548, "nearest_neighbours_A": "1 Hf at 2.56, 1 Hf at 2.58, 1 Hf at 2.61, 1 Hf at 3.01", "distance_beyond_the_edge's_row_A": 2.25, "height_over_the_edge's_row_A": -0.42, "most_displaced_atom_of_the_slab": "Hf, by 0.25 Å", "adatom's_Hirshfeld_moment_muB": 2.71, "cell's_moment_muB": 2.28, "change_in_the_work_function_eV": 0.02, "adatom's_rough_share_of_the_motion_along_the_path": 0.89, "atoms_around_the_adatom_A": "Cr 0.00 0.00 0.00; Hf -0.53 -2.51 0.02; Hf 0.98 -0.89 -2.21; Hf -0.57 1.88 -1.71; Hf -2.07 -0.85 -2.02; Hf 2.52 -2.21 -0.07; Hf 2.51 1.68 -1.49"}}, "clean_surface": {"work_function_eV": {"PBEsol": 4.03, "r²SCAN+rVV10": 4.02, "RPBE": 3.82}, "largest_Hirshfeld_moment_of_an_atom_muB": {"PBEsol": 0.0, "r²SCAN+rVV10": 0.84, "RPBE": 0.0}}, "free_atom": {"moment_muB": {"PBEsol": 6.0, "r²SCAN+rVV10": 6.0, "RPBE": 6.0}}, "notes_on_the_results": {"doubts": ["The search in RPBE ended with a site or path that DFT hadn't converged and that might change a barrier.", "The clean slab is magnetic in r²SCAN+rVV10 (up to 0.84 μB on an atom), but not in PBEsol and RPBE. That magnetism may be an error of the functional, which its values then carry."]}, "run_times": ["r²SCAN+rVV10 relaxation of a bulk metal in the DFT code (2 atoms): 16 s on 8 vCPUs (AMD EPYC).", "r²SCAN+rVV10 relaxation of a clean slab (108 atoms): 656 s on one H100.", "PBEsol relaxation of a bulk metal in the DFT code (2 atoms): 10 s on 8 vCPUs (AMD EPYC).", "PBEsol relaxation of a clean slab, 2 runs (108 atoms): 37 to 56 s each on one H100.", "search for sites and paths on the learned potential PET-OMat-S v1.0.0 (109 atoms): 528 s on 8 vCPUs (Intel Xeon).", "PBEsol single points that steer the search in the DFT code, 16 runs (109 atoms): 22 to 58 s each on one H100.", "search for sites and paths on the learned potential PET-OMat-S v1.0.0, corrected to the DFT points so far, 2 runs (109 atoms): 513 to 604 s each on 16 vCPUs (AMD EPYC, Intel Xeon).", "search for sites and paths on the learned potential PET-OMat-S v1.0.0, corrected to the DFT points so far, 24 runs (109 atoms): 227 to 1,861 s each on 8 vCPUs (AMD EPYC, Intel Xeon).", "PBEsol points that settle a minimum, and its search for lower states, in the DFT code, 8 runs (109 atoms): 87 to 269 s each on one H100.", "PBEsol points that settle a saddle, and its search for lower states, in the DFT code, 11 runs (109 atoms): 111 to 515 s each on one H100.", "PBEsol single point of a clean slab, with the search for lower states, in the DFT code (108 atoms): 53 s on one H100.", "PBEsol states of a free atom in the DFT code (1 atoms): 10 s on 8 vCPUs (AMD EPYC).", "PBEsol single points for the adatom's vibrations in the DFT code, 6 runs (109 atoms): 89 to 112 s each on one H100.", "r²SCAN+rVV10 single point of a clean slab, with the search for lower states, in the DFT code (108 atoms): 219 s on one H100.", "r²SCAN+rVV10 states of a free atom in the DFT code (1 atoms): 31 s on 8 vCPUs (AMD EPYC).", "r²SCAN+rVV10 points that settle a minimum, and its search for lower states, in the DFT code, 7 runs (109 atoms): 436 to 862 s each on one H100.", "r²SCAN+rVV10 points that settle a saddle, and its search for lower states, in the DFT code, 7 runs (109 atoms): 269 to 1,675 s each on one H100.", "r²SCAN+rVV10 single points that steer the search in the DFT code, 5 runs (109 atoms): 144 to 294 s each on one H100.", "RPBE relaxation of a bulk metal in the DFT code (2 atoms): 22 s on 8 vCPUs (AMD EPYC).", "RPBE relaxation of a clean slab, 2 runs (108 atoms): 85 to 247 s each on one H100.", "RPBE single point of a clean slab, with the search for lower states, in the DFT code (108 atoms): 235 s on one H100.", "RPBE states of a free atom in the DFT code (1 atoms): 10 s on 8 vCPUs (AMD EPYC).", "RPBE points that settle a minimum, and its search for lower states, in the DFT code, 9 runs (109 atoms): 163 to 436 s each on one H100.", "RPBE points that settle a saddle, and its search for lower states, in the DFT code, 17 runs (109 atoms): 104 to 931 s each on one H100.", "RPBE single points that steer the search in the DFT code, 2 runs (109 atoms): 35 to 77 s each on one H100."]}